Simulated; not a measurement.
{"formula": "PbTiO3", "space_group": "P2_1/m", "property": "dielectric response", "method": {"name": "r²SCAN perturbation theory, at 0 K", "program": "dft", "known_error": "In our tests of r²SCAN on salts of Pb or Bi, without spin–orbit coupling, the static permittivity was typically 17% from the measured one and up to 68% (12 crystals), and no electronic permittivity under 10 was compared with a measurement."}, "notes": ["The indices and the reflectance, at normal incidence, hold well below the gap and above the vibrations, and the polarisability is by Clausius and Mossotti's relation. A single permittivity is a mean over directions, and the single index and the reflectance follow from the mean electronic permittivity. The principal indices are listed lowest first, and the birefringence is their spread.", "Tensors have x along a and y in the plane of a and b, and a Born tensor is that of the atom at its site's listed position, with a row for each direction of the field. An element's sites are numbered in the structure's order.", "The listed frequencies are harmonic, at Γ and transverse, with each degenerate set given once. Stability away from Γ wasn't calculated.", "The remaining notes are on the crystal's structure and ground state.", "In a wide-gap oxide of Ti, V, Nb, Ta, Mo or W, the gap in r²SCAN is typically 0 to 15% below the measured edge of absorption, by our tests.", "With spin–orbit coupling a gap in r²SCAN is usually too narrow, so it needn't be nearer the real one than the gap without."], "caution": "The crystal's structure or ground state is in some doubt; see the notes after the results.", "structure": {"cell": {"a": 6.2, "b": 3.839, "c": 6.677, "beta": 106.03}, "sites": [["Pb", "2e", 0.0757, 0.25, 0.2832], ["Ti", "2e", 0.4552, 0.25, 0.8094], ["O", "2e", 0.1678, 0.25, 0.6315], ["O", "2e", 0.5461, 0.25, 0.1196], ["O", "2e", 0.6721, 0.25, 0.687]], "relaxed_in": "r²SCAN", "starting_structure": "a calculated one from the Alexandria database"}, "values": {"static_permittivity": 25.7, "electronic_permittivity": 5.02, "ionic_permittivity": 20.7, "refractive_index": 2.24, "principal_refractive_indices": [2.173, 2.246, 2.298], "birefringence": 0.126, "reflectance_below_the_gap": 0.146, "electronic_polarisability_Å3_per_formula_unit": 10.4, "static_permittivity_tensor": [[25.5, 0, -1.3], [0, 41.1, 0], [-1.3, 0, 10.6]], "electronic_permittivity_tensor": [[5.28, 0, 0.01], [0, 5.05, 0], [0.01, 0, 4.72]], "born_charges_e": [{"site": "Pb", "mean": 3.33, "tensor": [[3.49, 0, -0.12], [0, 3.65, 0], [-0.26, 0, 2.86]]}, {"site": "Ti", "mean": 4.62, "tensor": [[4.89, 0, 0.03], [0, 4.99, 0], [0.62, 0, 3.97]]}, {"site": "O1", "mean": -2.87, "tensor": [[-3.3, 0, -0.97], [0, -1.99, 0], [-1.01, 0, -3.34]]}, {"site": "O2", "mean": -2.58, "tensor": [[-1.06, 0, 0.07], [0, -4.29, 0], [-0.07, 0, -2.4]]}, {"site": "O3", "mean": -2.5, "tensor": [[-4.04, 0, 0.98], [0, -2.36, 0], [0.73, 0, -1.09]]}], "infrared_active_frequencies_cm-1": [69, 76, 154, 204, 236, 309, 327, 417, 435, 532, 620, 754], "permittivity_that_each_adds": [6.95, 3.83, 1.58, 0.93, 3.61, 0.14, 0.18, 0.28, 1.33, 0.99, 0.55, 0.37], "other_optical_frequencies_cm-1": [45, 47, 81, 110, 187, 203, 255, 273, 314, 337, 399, 530, 638, 647, 804], "highest_polar_longitudinal_frequency_cm-1": 868}, "measured": ["Measured on PbTiO3 (P4mm): electronic permittivity 6.25.", "Measured on PbTiO3 (P4mm): electronic permittivity 7 (300 K).", "Measured on PbTiO3 (tetragonal perovskite, P4mm): highest zone-centre phonon 626.8 cm⁻¹ (ceramic, 300 K, unpolarised Raman).", "Measured on PbTiO3 (tetragonal, P4mm): highest zone-centre phonon 794 cm⁻¹ (single crystal, A1(LO3) mode, Raman).", "Measured on PbTiO3 (tetragonal, P4mm): refractive index 2.75 (at 589 nm).", "Measured on PbTiO3 (P4mm): refractive index 2.668 (ceramic, at 633 nm).", "Measured on PbTiO3 (perovskite, P4mm): static permittivity 190 (practical ceramic, possibly modified).", "Measured on PbTiO3 (P4mm): static permittivity 200 (ceramic, approximate).", "Measured on PbTiO3 (tetragonal perovskite, P4mm): static permittivity 200 (298 K)."], "ground_state": {"method": "r²SCAN", "program": "dft", "energy_above_hull_meV_per_atom": 19, "magnetic_order": "none"}, "notes_on_the_results": {"notes": ["Of the 20.7 that the ions add to the mean permittivity, 6.95 comes from the vibration at 69 cm⁻¹ (kinetic energy 38% Ti, 31% Pb and 31% O), 3.83 from that at 76 cm⁻¹ (48% O, 27% Ti and 25% Pb) and 3.61 from that at 236 cm⁻¹ (67% O and 33% Ti). The polar vibrations' mean frequency, weighted by what each adds and taken over inverse squares, is 95 cm⁻¹.", "The lowest optical vibration's kinetic energy is 94% Pb, and the highest one's 80% O and 20% Ti.", "The structure's symmetry forbids piezoelectricity.", "The remaining notes are on the crystal's structure and ground state.", "The crystal lies 19 meV per atom above another structure of this formula, a measured one (COD 2107521) in space group P4mm."]}, "run_times": {"this_property": ["r²SCAN DFPT Γ-point phonons, permittivity and Born charges with their ground state (10 atoms, 60 k-points, further k-points of its own for the field's response): 22 s on 16 vCPUs (AMD EPYC).", "r²SCAN DFPT Γ-point phonons with their ground state (10 atoms, 240 k-points): 39 s on 16 vCPUs (AMD EPYC).", "Together these used 16 vCPU-minutes."]}}